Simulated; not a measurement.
{"formula": "FeNbO3F", "space_group": "P2_1/m", "property": "Bader charges", "method": {"name": "r²SCAN+U (U = 2.5 eV on Fe), with Bader's analysis of the density", "program": "our DFT code", "known_error": "In our tests on over 100 crystals, our DFT code's and VASP's mean charges of an element differed by 0.01 e in the median, and by about 0.3 e at most, in perchlorates, where our DFT code's match a calculation with all the electrons."}, "notes": ["Sites are numbered by element in the order of the structure's list, and are given only where an element's atoms differ by 0.05 e or more.", "A Bader charge is not an oxidation state: in a salt it's usually smaller, and in an alloy it also counts how the atoms share the space.", "Our own script averages the atoms' charges, and gives any maximum of the density on a bond between two like atoms of a non-metal or metalloid to those atoms.", "The remaining notes are on the crystal's structure and ground state.", "In our tests on oxides, the gap in r²SCAN with a U missed measured ones by 0.5 eV on average, and was about as often too wide as too narrow.", "r²SCAN+U can choose the wrong magnetic order, or give one to a crystal that really has none."], "values": {"mean_charges_e": {"Fe": 1.54, "Nb": 2.86, "O": -1.2, "F": -0.79}, "charges_of_unlike_sites_e": {"O1": -1.26, "O2": -1.1, "O3": -1.24}, "mean_basin_volumes_Å3": {"Fe": 10.4, "Nb": 9.4, "O": 13.9, "F": 13.3}}, "structure": {"cell": {"a": 6.462, "b": 3.692, "c": 6.758, "beta": 111.6}, "sites": [["Fe", "2e", 0.1399, 0.25, 0.1978], ["Nb", "2e", 0.3297, 0.25, 0.78], ["O", "2e", 0.0936, 0.25, 0.8852], ["O", "2e", 0.1884, 0.25, 0.4995], ["O", "2e", 0.581, 0.25, 0.1406], ["F", "2e", 0.6473, 0.25, 0.7534]], "relaxed_in": "r²SCAN+U (U = 2.5 eV on Fe)", "starting_structure": "a calculated one from the Open Quantum Materials Database"}, "ground_state": {"method": "r²SCAN+U", "program": "our DFT code", "energy_above_hull_meV_per_atom": 26, "magnetic_order": "antiferromagnetic"}, "notes_on_the_results": {"notes": ["The remaining notes are on the crystal's structure and ground state.", "The crystal's relaxation began in space group P-1 with 12 atoms in the primitive cell, and ended within 0.03 Å of the higher symmetry of space group P2_1/m."]}, "run_times": {"this_property": ["Our DFT code, r²SCAN+U single point with Bader charges (24 atoms, 140 k-points, spin-polarised): 36 s on 16 vCPUs (AMD EPYC)."]}}